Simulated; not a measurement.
{"formula": "CuHg2GaTe4", "space_group": "I-4", "property": "relaxed structure and formation energy", "method": {"name": "r²SCAN+rVV10", "program": "dft", "known_error": "On compounds with a large volume per atom in our tests, it missed measured formation enthalpies by 0.06 eV per atom and volumes by 1.7% on average. Its competing phases and elements may have used any of our builds. Put on one zero, their energies agreed within 0.13 meV per atom in nine of ten, but about one magnetic run in fifty ended in another state."}, "notes": ["A learned potential took the relaxation's first steps, and DFT finished it. No distortion of lower symmetry was looked for, except any that an order of spins or orbitals brings, so the crystal may be unstable against one.", "The hull is built from a list of measured and predicted phases of these elements, in the same method. Most of those were relaxed by a learned potential and then loosely by DFT, which in a few left the potential's cell as it was.", "In our tests the cohesive energies of 22 transition metals missed by 0.4 eV per atom on average, and a compound carries its elements' errors in proportion.", "A label such as Hg1 counts that element's sites, in the structure's order.", "Our list of phases has no other structure of this formula, so none was compared.", "r²SCAN+rVV10 puts Cu's and Ag's filled d levels too high, so such a compound's gap is typically 0.6 to 1.1 eV too narrow, and can close."], "caution": "Some of these results are doubtful; see the notes after them.", "values": {"formation_energy_eV_per_atom": -0.24, "energy_above_hull_meV_per_atom": 0, "cohesive_energy_eV_per_atom": 2.57, "band_gap_eV": 0.08, "gap_is_direct": true, "least_direct_gap_eV": 0.08, "density_g_per_cm3": 7.11, "volume_Å3_per_atom": 30.52, "magnetic_order": "none", "formation_energy_with_spin_orbit_eV_per_atom": -0.245, "band_gap_with_spin_orbit_eV": 0.0, "states_at_fermi_level_with_spin_orbit_per_eV_per_atom": 0.007, "dimensions_of_bonding": 3, "is_polar": false, "nearest_neighbours_Å": {"Cu–Te": 2.55, "Ga–Te": 2.64, "Hg–Te": 2.82}, "neighbours": {"Cu": "4 Te at 2.55 Å [CuTe₄ tetrahedron]", "Hg1": "4 Te at 2.82 Å [HgTe₄ tetrahedron, angles 106 to 116°]", "Hg2": "4 Te at 2.84 Å [HgTe₄ tetrahedron]", "Ga": "4 Te at 2.64 Å [GaTe₄ tetrahedron]", "Te": "1 Cu at 2.55 Å, 1 Ga at 2.64 Å and 2 Hg at 2.82 and 2.84 Å"}, "lowest_mixture_of_other_formulas": [{"formula": "HgTe", "space_group": "F-43m", "share_of_atoms": 0.5, "formation_energy_eV_per_atom": -0.161, "structure_is_from": "the Materials Project"}, {"formula": "CuGaTe2", "space_group": "I-42d", "share_of_atoms": 0.5, "formation_energy_eV_per_atom": -0.32, "structure_is_from": "the Materials Project"}], "energy_above_that_mixture_meV_per_atom": 0}, "structure": {"cell": {"a": 6.289, "c": 12.348}, "sites": [["Cu", "2a", 0, 0, 0], ["Hg", "2b", 0, 0, 0.5], ["Hg", "2c", 0, 0.5, 0.25], ["Ga", "2d", 0, 0.5, 0.75], ["Te", "8g", 0.2179, 0.2454, 0.8784]], "relaxed_in": "r²SCAN+rVV10", "before_relaxation": {"source": "a calculated one from the Alexandria database", "space_group": "I-4", "cell": {"a": 6.404, "c": 12.595}, "sites": [["Cu", "2a", 0, 0, 0], ["Hg", "2b", 0, 0, 0.5], ["Hg", "2c", 0, 0.5, 0.25], ["Ga", "2d", 0, 0.5, 0.75], ["Te", "8g", 0.2174, 0.2448, 0.8787]]}}, "notes_on_the_results": {"notes": ["The values with spin–orbit coupling rest on a further run, with no atom moved. All the others leave it out. The states at the Fermi level that it has with the coupling are averaged over about 0.1 eV, and the mesh of k-points doesn't resolve so few.", "With a gap as narrow as this crystal's, r²SCAN+rVV10 can put the wrong valley lowest, as it does in Ge.", "Through its 4 Te, Cu shares corners with 8 Hg and 4 Ga. Through its 4 Te, each Hg shares corners with 4 Cu, 4 Hg (Hg–Te–Hg 102°) and 4 Ga. Through its 4 Te, Ga shares corners with 4 Cu and 8 Hg.", "The formation energy is relative to fcc Cu, solid Hg, α-Ga and trigonal Te.", "The relaxed crystal is itself among the listed phases, one from Alexandria.", "No lower state came from starting with parallel spins.", "The band gap is direct, at Γ.", "With spin–orbit coupling it has no gap, as the valence and conduction bands touch."]}, "run_times": {"relaxation_and_ground_state": ["The learned potential PET-MAD, first guess at the structure, which DFT may not use (8 atoms): 18 s on 4 vCPUs (Intel Xeon).", "r²SCAN+rVV10 single point, 5 runs (8 atoms): from 13 s (128 k-points, light settings) to 22 s (128 k-points, spin-polarised, light settings) on 4 vCPUs (AMD EPYC), summing to 88 s.", "r²SCAN+rVV10 single point (8 atoms, 432 k-points): 15 s on 16 vCPUs (AMD EPYC).", "r²SCAN+rVV10 relaxation (8 atoms, 144 k-points, 5 steps): 13 s on 16 vCPUs (AMD EPYC).", "r²SCAN+rVV10 single point with band energies (8 atoms, 200 k-points, bands at 144 k-points): 24 s on 16 vCPUs (AMD EPYC).", "r²SCAN+rVV10 single point with band energies, 3 runs (8 atoms, 200 k-points): from 19 s (bands at 1 k-point) to 26 s (bands at 8 k-points) on 4 vCPUs (AMD EPYC), summing to 67 s.", "r²SCAN+rVV10+SOC single point with band energies (8 atoms, 128 k-points, bands at 9 k-points): 19 s on 16 vCPUs (AMD EPYC).", "r²SCAN+rVV10+SOC single point with density of states (8 atoms, 75 k-points, 600-point k-mesh for the density of states): 83 s on 16 vCPUs (AMD EPYC).", "Together these used 53 vCPU-minutes."]}}